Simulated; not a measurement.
{"formula": "NiPt5", "space_group": "P-62m", "property": "Bader charges", "method": {"name": "r²SCAN, with Bader's analysis of the density", "program": "our DFT code", "known_error": "In our tests on over 100 crystals, our DFT code's and VASP's mean charges of an element differed by 0.01 e in the median, and by about 0.3 e at most, in perchlorates, where our DFT code's match a calculation with all the electrons."}, "notes": ["A Bader charge is not an oxidation state: in a salt it's usually smaller, and in an alloy it also counts how the atoms share the space.", "Our own script averages the atoms' charges, and gives any maximum of the density on a bond between two like atoms of a non-metal or metalloid to those atoms.", "Electrons between the atoms, as in an electride, count as an atom's unless the density has a maximum there.", "The values leave out spin–orbit coupling.", "The remaining notes are on the crystal's structure and ground state.", "r²SCAN can give a metal moments that are too large, or that the real one lacks, and can choose the wrong order."], "caution": "The crystal's structure or ground state is in some doubt; see the notes after the results.", "structure": {"cell": {"a": 4.713, "c": 4.621}, "sites": [["Ni", "1a", 0, 0, 0], ["Pt", "2c", "1/3", "2/3", 0], ["Pt", "3g", 0.3328, 0, 0.5]], "relaxed_in": "r²SCAN", "starting_structure": "a calculated one from the Alexandria database"}, "values": {"mean_charges_e": {"Ni": 0.55, "Pt": -0.11}, "mean_basin_volumes_Å3": {"Ni": 10.2, "Pt": 15.7}}, "ground_state": {"method": "r²SCAN", "program": "our DFT code", "energy_above_hull_meV_per_atom": 90, "magnetic_order": "ferromagnetic"}, "notes_on_the_results": {"notes": ["The remaining notes are on the crystal's structure and ground state.", "Another structure of this formula, one from Alexandria in space group Cmmm, lies 90 meV per atom below the crystal."]}, "run_times": {"this_property": ["Our DFT code, r²SCAN single point with Bader charges (6 atoms, 1,584 k-points, spin-polarised): 3.1 min on 4 vCPUs (Intel Xeon)."]}}